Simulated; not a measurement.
{"formula": "Mg5Al2Sn", "space_group": "I4/mcm", "property": "Mössbauer parameters", "of": {"nucleus": "119Sn"}, "method": {"name": "r²SCAN", "program": "dft", "known_error": "In our tests its isomer shifts missed 27 measured ones by 0.12 mm/s on average, and its splittings were typically a quarter off, and too large for tin(II)."}, "notes": ["The parameters are for atoms at rest. Velocities are for the γ ray of 23.87 keV. The splitting has the sign of eQVzz, for the excited level's tabulated quadrupole moment Q of −132 mb (Stone, IAEA, INDC(NDS)-0833, 2021).", "The isomer shift is against CaSnO₃ or SnO₂, from the density at the nucleus by a straight line that is fitted to the measured shifts of 27 sites. How well it ranks similar crystals hasn't been tested.", "Spin–orbit coupling is left out, which can move the gradients at and beside Sn. In our tests it moved some heavy elements' by next to nothing, and Bi's in Bi₂Se₃ by over half."], "values": {"sites": {"Sn": {"isomer_shift_mm_per_s": 2.13, "quadrupole_splitting_mm_per_s": -0.33, "Vzz_1e21_V_per_m2": 3.98, "asymmetry": 0, "Vzz_axis": "along c"}}}, "structure": {"cell": {"a": 7.1, "c": 13.958}, "sites": [["Mg", "4c", 0, 0, 0], ["Mg", "16l", 0.1633, 0.6633, 0.1479], ["Al", "8h", 0.3698, 0.8698, 0], ["Sn", "4a", 0, 0, 0.25]], "relaxed_in": "r²SCAN", "starting_structure": "a calculated one from the Alexandria database"}, "ground_state": {"method": "r²SCAN", "program": "dft", "energy_above_hull_meV_per_atom": 124, "magnetic_order": "none"}, "notes_on_the_results": {"notes": ["At Sn, a coarser mesh of k-points changes the quadrupole splitting by 0.02 mm/s.", "By Löwdin's projections, Sn's valence shell holds 1.77 s and 4.12 p electrons, of which the p orbital along the axis of Vzz holds 1.33 electrons, and the two across it 1.39 each on average. These counts move charge from anions to cations, so they compare only between sites with like neighbours, and to about 0.03 electron. In our tests an imbalance of under 0.2 electron followed the gradient poorly. In a few test crystals an s electron was worth about +3.6 mm/s of shift, and a p electron −0.4."]}, "run_times": {"this_property": ["r²SCAN single point with electric field gradients (16 atoms, 600 k-points): 6 s on 16 vCPUs (AMD EPYC).", "r²SCAN single point with electric field gradients (16 atoms, 245 k-points): 24 s on 4 vCPUs (Intel Xeon).", "r²SCAN single point (16 atoms, 245 k-points): 35 s on 4 vCPUs (Intel Xeon).", "Together these used 5.5 vCPU-minutes."]}}